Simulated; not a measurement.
{"material": "amorphous Ti₀.₈Ga₀.₂O₁.₆₃N₀.₁₈ on GaN", "family": "amorphous insulators on GaN and silicon carbide", "design": {"channel": "GaN", "host": "Ti", "guest": "Ga", "share": 0.2, "nitrogen": 0.1}, "what": "one periodic stack of amorphous Ti₀.₈Ga₀.₂O₁.₆₃N₀.₁₈ and GaN(0001), with two interfaces", "formula": "Ga128Ti32H18N128O73", "method": "Quenched from the melt with the learned potential PET-MAD, and partly relaxed in r²SCAN with the channel's inner planes held. The barriers use this stack's line-up, HSE06 edges for the channel, and dielectric-dependent PBE0 edges for the vibrating glass. The channel is two mirrored halves, whose backs are capped with hydrogen and face each other across a gap.", "check_against_measurements": {"summary": "Barriers for holes were compared with 18 photoemission values from three groups, mostly of simple oxides on GaN. A change of insulator within one group's values was 0.63 eV off, against 1.03 eV for predicting no change, but among the metal oxides alone it was hardly better than predicting no change. Barriers for electrons failed the same check (1.6 eV off, no better than no change), and oxynitrides, the interface's own dipole and the other properties are unchecked.", "properties": {"barrier for holes": {"bar": "missed, with an error in a change of 0.63 eV, where 0.5 was allowed and predicting no change gives 1.03", "least_change_taken_as_resolved": "0.65 eV"}}, "failed": {"barrier for electrons": "an error in a change of 1.63 eV, against a bar of 0.50 and 1.60 for predicting no change"}}, "known_limit": "Against 12 measured cases on GaN and SiC, ten of this method's conduction edges were within about 0.8 eV, as often high as low. MgO's was about 3 eV too low, and that of an oxide of Al and Ti 1.5 eV too high. So a change in the barrier for electrons between insulators was no better than predicting none.", "caveats": ["By our own rule, a cell is partly crystallised if its cations' strongest Bragg peak is over half a perfect crystal's. Glassy ones have 0.15 to 0.4 of it, and some lie between.", "The hybrid's gaps of these glasses can miss those of real films by about 2 eV either way. Silica's is 9.9 eV against a measured 8.9 (Afanas'ev and Stesmans, 2000), and MgO's barriers on GaN are 2.3 eV for holes and 0.1 for electrons, against a measured 1.2 and 2.8 (Supardan and colleagues, 2019)."], "against_photoemission": "This very pair wasn't compared. In the check's TiO₂ on GaN, the insulator's conduction edge over the channel's valence edge is 0.53 eV above one group's measured value, and the barrier for holes is 0.34 eV above one group's measured value. Nitrogen moves the valence edge, and this design may miss by another amount.", "quench_ps": 14.1, "partly_crystallised": false, "strongest_bragg_peak_of_the_cations": 0.389, "barriers_ev": {"electrons": 0.804, "holes": 0.343}, "r2scan_gap_at_one_k_point_ev": 2.192, "largest_force_left_ev_angstrom": 0.118, "structure_from_learned_potential": {"lattice_angstrom": [[9.567, 5.524, 0.0], [-9.567, 5.524, 0.0], [0.0, 0.0, 45.973]], "sites_fractional": [["Ga", 0.0042, 0.5026, 0.6078], ["Ga", 0.1641, 0.8352, 0.6105], ["Ga", 0.995, 0.9948, 0.6101], ["Ga", 0.1622, 0.3288, 0.6101], ["Ga", 0.3309, 0.674, 0.6111], ["Ga", 0.3322, 0.1631, 0.6118], ["Ga", 0.4982, 0.4991, 0.6102], ["Ga", 0.662, 0.8293, 0.6107], ["Ga", 0.5056, 0.9987, 0.6117], ["Ga", 0.6646, 0.3279, 0.6082], ["Ga", 0.829, 0.6598, 0.61], ["Ga", 0.8328, 0.1688, 0.6067], ["N", 0.1664, 0.6718, 0.5952], ["N", 0.3369, 0.0001, 0.5979], ["N", 0.1652, 0.1615, 0.5968], ["N", 0.3296, 0.5016, 0.5982], ["N", 0.4991, 0.8314, 0.596], ["N", 0.4963, 0.3302, 0.5969], ["N", 0.6644, 0.6634, 0.596], ["N", 0.8289, 0.9966, 0.5963], ["N", 0.6648, 0.1636, 0.5943], ["N", 0.8325, 0.4965, 0.5954], ["N", 0.9939, 0.8292, 0.5959], ["N", 0.0029, 0.3354, 0.5948], ["Ga", 0.1673, 0.6681, 0.5534], ["Ga", 0.3344, 0.0002, 0.5547], ["Ga", 0.1668, 0.1656, 0.5541], ["Ga", 0.3328, 0.5009, 0.5546], ["Ga", 0.4999, 0.8333, 0.554], ["Ga", 0.4991, 0.3327, 0.554], ["Ga", 0.6666, 0.6664, 0.5538], ["Ga", 0.8325, 0.9986, 0.5537], ["Ga", 0.6657, 0.1658, 0.5529], ["Ga", 0.8333, 0.4999, 0.5534], ["Ga", 0.9992, 0.8326, 0.5538], ["Ga", 0.001, 0.334, 0.5529], ["N", 0.0, 0.5, 0.5399], ["N", 0.1667, 0.8333, 0.5399], ["N", 0.0, 0.0, 0.5399], ["N", 0.1667, 0.3333, 0.5399], ["N", 0.3333, 0.6667, 0.5399], ["N", 0.3333, 0.1667, 0.5399], ["N", 0.5, 0.5, 0.5399], ["N", 0.6667, 0.8333, 0.5399], ["N", 0.5, 0.0, 0.5399], ["N", 0.6667, 0.3333, 0.5399], ["N", 0.8333, 0.6667, 0.5399], ["N", 0.8333, 0.1667, 0.5399], ["Ga", 0.0, 0.5, 0.4973], ["Ga", 0.1667, 0.8333, 0.4973], ["Ga", 0.0, 0.0, 0.4973], ["Ga", 0.1667, 0.3333, 0.4973], ["Ga", 0.3333, 0.6667, 0.4973], ["Ga", 0.3333, 0.1667, 0.4973], ["Ga", 0.5, 0.5, 0.4973], ["Ga", 0.6667, 0.8333, 0.4973], ["Ga", 0.5, 0.0, 0.4973], ["Ga", 0.6667, 0.3333, 0.4973], ["Ga", 0.8333, 0.6667, 0.4973], ["Ga", 0.8333, 0.1667, 0.4973], ["N", 0.1667, 0.6667, 0.4834], ["N", 0.3333, 1.0, 0.4834], ["N", 0.1667, 0.1667, 0.4834], ["N", 0.3333, 0.5, 0.4834], ["N", 0.5, 0.8333, 0.4834], ["N", 0.5, 0.3333, 0.4834], ["N", 0.6667, 0.6667, 0.4834], ["N", 0.8333, 1.0, 0.4834], ["N", 0.6667, 0.1667, 0.4834], ["N", 0.8333, 0.5, 0.4834], ["N", 0.0, 0.8333, 0.4834], ["N", 1.0, 0.3333, 0.4834], ["Ga", 0.1667, 0.6667, 0.4408], ["Ga", 0.3333, 1.0, 0.4408], ["Ga", 0.1667, 0.1667, 0.4408], ["Ga", 0.3333, 0.5, 0.4408], ["Ga", 0.5, 0.8333, 0.4408], ["Ga", 0.5, 0.3333, 0.4408], ["Ga", 0.6667, 0.6667, 0.4408], ["Ga", 0.8333, 1.0, 0.4408], ["Ga", 0.6667, 0.1667, 0.4408], ["Ga", 0.8333, 0.5, 0.4408], ["Ga", 0.0, 0.8333, 0.4408], ["Ga", 1.0, 0.3333, 0.4408], ["N", 0.0, 0.5, 0.4269], ["N", 0.1667, 0.8333, 0.4269], ["N", 0.0, 0.0, 0.4269], ["N", 0.1667, 0.3333, 0.4269], ["N", 0.3333, 0.6667, 0.4269], ["N", 0.3333, 0.1667, 0.4269], ["N", 0.5, 0.5, 0.4269], ["N", 0.6667, 0.8333, 0.4269], ["N", 0.5, 0.0, 0.4269], ["N", 0.6667, 0.3333, 0.4269], ["N", 0.8333, 0.6667, 0.4269], ["N", 0.8333, 0.1667, 0.4269], ["Ga", 0.0, 0.5, 0.3843], ["Ga", 0.1667, 0.8333, 0.3843], ["Ga", 0.0, 0.0, 0.3843], ["Ga", 0.1667, 0.3333, 0.3843], ["Ga", 0.3333, 0.6667, 0.3843], ["Ga", 0.3333, 0.1667, 0.3843], ["Ga", 0.5, 0.5, 0.3843], ["Ga", 0.6667, 0.8333, 0.3843], ["Ga", 0.5, 0.0, 0.3843], ["Ga", 0.6667, 0.3333, 0.3843], ["Ga", 0.8333, 0.6667, 0.3843], ["Ga", 0.8333, 0.1667, 0.3843], ["N", 0.1667, 0.6667, 0.3704], ["N", 0.3333, 1.0, 0.3704], ["N", 0.1667, 0.1667, 0.3704], ["N", 0.3333, 0.5, 0.3704], ["N", 0.5, 0.8333, 0.3704], ["N", 0.5, 0.3333, 0.3704], ["N", 0.6667, 0.6667, 0.3704], ["N", 0.8333, 1.0, 0.3704], ["N", 0.6667, 0.1667, 0.3704], ["N", 0.8333, 0.5, 0.3704], ["N", 0.0, 0.8333, 0.3704], ["N", 1.0, 0.3333, 0.3704], ["H", 0.3333, 1.0, 0.3482], ["H", 0.1667, 0.1667, 0.3482], ["H", 0.3333, 0.5, 0.3482], ["H", 0.5, 0.8333, 0.3482], ["H", 0.6667, 0.6667, 0.3482], ["H", 0.6667, 0.1667, 0.3482], ["H", 0.8333, 0.5, 0.3482], ["H", 0.0, 0.8333, 0.3482], ["H", 1.0, 0.3333, 0.3482], ["Ga", 0.0044, 0.5036, 0.0006], ["Ga", 0.1649, 0.8359, 0.0003], ["Ga", 0.0043, 0.0034, 0.9994], ["Ga", 0.1663, 0.3333, 0.9996], ["Ga", 0.3352, 0.6728, 0.0014], ["Ga", 0.3341, 0.1725, 0.0012], ["Ga", 0.5021, 0.5022, 0.0019], ["Ga", 0.6661, 0.8339, 0.0019], ["Ga", 0.5031, 0.0024, 0.0016], ["Ga", 0.6651, 0.3348, 0.0011], ["Ga", 0.8347, 0.6718, 0.9995], ["Ga", 0.8364, 0.1758, 0.998], ["N", 0.1679, 0.6715, 0.0149], ["N", 0.3341, 0.0032, 0.0129], ["N", 0.1663, 0.1687, 0.0148], ["N", 0.3329, 0.5023, 0.0129], ["N", 0.5016, 0.8363, 0.0158], ["N", 0.5006, 0.3355, 0.0155], ["N", 0.6689, 0.6687, 0.015], ["N", 0.8359, 0.0058, 0.0116], ["N", 0.6698, 0.1705, 0.0144], ["N", 0.8349, 0.5035, 0.0125], ["N", 0.9995, 0.8364, 0.0143], ["N", 0.0021, 0.3361, 0.0141], ["Ga", 0.1668, 0.6674, 0.0568], ["Ga", 0.3333, 0.0002, 0.0563], ["Ga", 0.1664, 0.1669, 0.0567], ["Ga", 0.3328, 0.4999, 0.0562], ["Ga", 0.5002, 0.8336, 0.0574], ["Ga", 0.5001, 0.3333, 0.0573], ["Ga", 0.6674, 0.6669, 0.057], ["Ga", 0.8344, 0.0017, 0.0556], ["Ga", 0.6678, 0.1673, 0.0566], ["Ga", 0.8338, 0.5008, 0.056], ["Ga", 0.9999, 0.8338, 0.0565], ["Ga", 0.0001, 0.3333, 0.0563], ["N", 0.0, 0.5, 0.0704], ["N", 0.1667, 0.8333, 0.0704], ["N", 0.0, 0.0, 0.0704], ["N", 0.1667, 0.3333, 0.0704], ["N", 0.3333, 0.6667, 0.0704], ["N", 0.3333, 0.1667, 0.0704], ["N", 0.5, 0.5, 0.0704], ["N", 0.6667, 0.8333, 0.0704], ["N", 0.5, 0.0, 0.0704], ["N", 0.6667, 0.3333, 0.0704], ["N", 0.8333, 0.6667, 0.0704], ["N", 0.8333, 0.1667, 0.0704], ["Ga", 0.0, 0.5, 0.113], ["Ga", 0.1667, 0.8333, 0.113], ["Ga", 0.0, 0.0, 0.113], ["Ga", 0.1667, 0.3333, 0.113], ["Ga", 0.3333, 0.6667, 0.113], ["Ga", 0.3333, 0.1667, 0.113], ["Ga", 0.5, 0.5, 0.113], ["Ga", 0.6667, 0.8333, 0.113], ["Ga", 0.5, 0.0, 0.113], ["Ga", 0.6667, 0.3333, 0.113], ["Ga", 0.8333, 0.6667, 0.113], ["Ga", 0.8333, 0.1667, 0.113], ["N", 0.1667, 0.6667, 0.1269], ["N", 0.3333, 1.0, 0.1269], ["N", 0.1667, 0.1667, 0.1269], ["N", 0.3333, 0.5, 0.1269], ["N", 0.5, 0.8333, 0.1269], ["N", 0.5, 0.3333, 0.1269], ["N", 0.6667, 0.6667, 0.1269], ["N", 0.8333, 1.0, 0.1269], ["N", 0.6667, 0.1667, 0.1269], ["N", 0.8333, 0.5, 0.1269], ["N", 0.0, 0.8333, 0.1269], ["N", 1.0, 0.3333, 0.1269], ["Ga", 0.1667, 0.6667, 0.1695], ["Ga", 0.3333, 1.0, 0.1695], ["Ga", 0.1667, 0.1667, 0.1695], ["Ga", 0.3333, 0.5, 0.1695], ["Ga", 0.5, 0.8333, 0.1695], ["Ga", 0.5, 0.3333, 0.1695], ["Ga", 0.6667, 0.6667, 0.1695], ["Ga", 0.8333, 1.0, 0.1695], ["Ga", 0.6667, 0.1667, 0.1695], ["Ga", 0.8333, 0.5, 0.1695], ["Ga", 0.0, 0.8333, 0.1695], ["Ga", 1.0, 0.3333, 0.1695], ["N", 0.0, 0.5, 0.1834], ["N", 0.1667, 0.8333, 0.1834], ["N", 0.0, 0.0, 0.1834], ["N", 0.1667, 0.3333, 0.1834], ["N", 0.3333, 0.6667, 0.1834], ["N", 0.3333, 0.1667, 0.1834], ["N", 0.5, 0.5, 0.1834], ["N", 0.6667, 0.8333, 0.1834], ["N", 0.5, 0.0, 0.1834], ["N", 0.6667, 0.3333, 0.1834], ["N", 0.8333, 0.6667, 0.1834], ["N", 0.8333, 0.1667, 0.1834], ["Ga", 0.0, 0.5, 0.226], ["Ga", 0.1667, 0.8333, 0.226], ["Ga", 0.0, 0.0, 0.226], ["Ga", 0.1667, 0.3333, 0.226], ["Ga", 0.3333, 0.6667, 0.226], ["Ga", 0.3333, 0.1667, 0.226], ["Ga", 0.5, 0.5, 0.226], ["Ga", 0.6667, 0.8333, 0.226], ["Ga", 0.5, 0.0, 0.226], ["Ga", 0.6667, 0.3333, 0.226], ["Ga", 0.8333, 0.6667, 0.226], ["Ga", 0.8333, 0.1667, 0.226], ["N", 0.1667, 0.6667, 0.2399], ["N", 0.3333, 1.0, 0.2399], ["N", 0.1667, 0.1667, 0.2399], ["N", 0.3333, 0.5, 0.2399], ["N", 0.5, 0.8333, 0.2399], ["N", 0.5, 0.3333, 0.2399], ["N", 0.6667, 0.6667, 0.2399], ["N", 0.8333, 1.0, 0.2399], ["N", 0.6667, 0.1667, 0.2399], ["N", 0.8333, 0.5, 0.2399], ["N", 0.0, 0.8333, 0.2399], ["N", 1.0, 0.3333, 0.2399], ["H", 0.3333, 1.0, 0.2621], ["H", 0.1667, 0.1667, 0.2621], ["H", 0.3333, 0.5, 0.2621], ["H", 0.5, 0.8333, 0.2621], ["H", 0.6667, 0.6667, 0.2621], ["H", 0.6667, 0.1667, 0.2621], ["H", 0.8333, 0.5, 0.2621], ["H", 0.0, 0.8333, 0.2621], ["H", 1.0, 0.3333, 0.2621], ["O", 0.4911, 0.4859, 0.6507], ["O", 0.5742, 0.0978, 0.7028], ["O", 0.3486, 0.2493, 0.9107], ["O", 0.5617, 0.6058, 0.705], ["O", 0.8103, 0.7879, 0.9116], ["O", 0.0112, 0.3624, 0.749], ["Ga", 0.841, 0.4825, 0.6629], ["O", 0.6296, 0.7968, 0.9626], ["N", 0.0343, 0.7007, 0.9121], ["O", 0.0431, 0.0086, 0.9593], ["Ga", 0.5981, 0.1273, 0.7908], ["O", 0.6537, 0.0037, 0.916], ["Ti", 0.0155, 0.5527, 0.8871], ["O", 0.4851, 0.4113, 0.7577], ["O", 0.8611, 0.1981, 0.6462], ["Ti", 0.0195, 0.0925, 0.8813], ["Ti", 0.4619, 0.6583, 0.7267], ["O", 0.631, 0.7834, 0.6501], ["Ga", 0.808, 0.4628, 0.7854], ["Ti", 0.4504, 0.0546, 0.7333], ["Ti", 0.0159, 0.3617, 0.932], ["O", 0.7136, 0.2981, 0.807], ["O", 0.3121, 0.883, 0.7541], ["O", 0.0989, 0.9503, 0.7002], ["O", 0.0853, 0.0018, 0.9065], ["O", 0.6896, 0.317, 0.6476], ["O", 0.9624, 0.9868, 0.6509], ["O", 0.3489, 0.3999, 0.8612], ["O", 0.5627, 0.8554, 0.7151], ["Ti", 0.1438, 0.8119, 0.7295], ["O", 0.5377, 0.0024, 0.9621], ["O", 0.3435, 0.716, 0.962], ["O", 0.9899, 0.5121, 0.7961], ["O", 0.8381, 0.9826, 0.8724], ["O", 0.3575, 0.1456, 0.724], ["O", 0.7302, 0.1881, 0.8595], ["Ti", 0.6619, 0.6571, 0.9359], ["Ti", 0.0782, 0.6421, 0.8276], ["Ti", 0.5278, 0.4894, 0.8522], ["O", 0.0204, 0.5312, 0.6477], ["O", 0.3325, 0.2104, 0.9619], ["O", 0.4597, 0.1468, 0.7709], ["Ga", 0.7256, 0.011, 0.7301], ["O", 0.3452, 0.8112, 0.9142], ["Ti", 0.6038, 0.0665, 0.8825], ["O", 0.0577, 0.2242, 0.9103], ["O", 0.822, 0.7947, 0.6929], ["O", 0.1517, 0.294, 0.6501], ["Ti", 0.0401, 0.0312, 0.734], ["Ti", 0.9626, 0.1371, 0.669], ["O", 0.1135, 0.1711, 0.8484], ["Ti", 0.9426, 0.4581, 0.7264], ["Ti", 0.3056, 0.8569, 0.7946], ["Ti", 0.3459, 0.8222, 0.8748], ["O", 0.5575, 0.6962, 0.7617], ["N", 0.5511, 0.0093, 0.6514], ["Ti", 0.2482, 0.3159, 0.8257], ["N", 0.5715, 0.2022, 0.9086], ["Ga", 0.743, 0.3559, 0.8473], ["O", 0.6292, 0.3051, 0.9613], ["N", 0.9133, 0.5263, 0.8522], ["Ti", 0.1678, 0.6252, 0.6784], ["Ti", 0.6778, 0.8207, 0.8827], ["O", 0.0699, 0.8946, 0.752], ["Ti", 0.1703, 0.6838, 0.939], ["Ti", 0.1686, 0.168, 0.938], ["Ti", 0.4551, 0.8729, 0.6828], ["Ti", 0.5116, 0.8387, 0.9401], ["Ti", 0.9642, 0.8032, 0.6737], ["N", 0.1875, 0.6643, 0.8614], ["O", 0.8982, 0.3697, 0.907], ["O", 0.1629, 0.392, 0.804], ["O", 0.1411, 0.3011, 0.9595], ["O", 0.8322, 0.7, 0.9593], ["O", 0.3077, 0.7245, 0.6489], ["O", 0.4728, 0.9689, 0.8107], ["O", 0.3396, 0.6753, 0.6983], ["O", 0.6119, 0.4975, 0.9142], ["O", 0.8709, 0.9925, 0.7441], ["Ga", 0.2612, 0.0124, 0.6765], ["O", 0.5278, 0.4971, 0.9622], ["O", 0.7993, 0.0917, 0.6932], ["O", 0.2524, 0.6724, 0.7988], ["O", 0.827, 0.3728, 0.6938], ["O", 0.4693, 0.4981, 0.8144], ["O", 0.7399, 0.58, 0.7922], ["O", 0.0328, 0.6823, 0.6936], ["O", 0.1711, 0.2055, 0.7503], ["O", 0.1528, 0.826, 0.8161], ["O", 0.3323, 0.1754, 0.6543], ["O", 0.1508, 0.5301, 0.9143], ["Ti", 0.1664, 0.3565, 0.7238], ["O", 0.2981, 0.2246, 0.8009], ["Ti", 0.1434, 0.5, 0.7775], ["Ti", 0.9844, 0.8209, 0.9305], ["N", 0.5699, 0.3454, 0.8572], ["O", 0.1347, 0.8128, 0.9603], ["O", 0.5328, 0.8681, 0.8686], ["O", 0.0469, 0.5156, 0.9614], ["O", 0.2801, 0.518, 0.7482], ["Ti", 0.6594, 0.6645, 0.6711], ["Ga", 0.328, 0.3394, 0.6664], ["Ga", 0.6661, 0.1693, 0.9413], ["O", 0.1394, 0.8778, 0.6482], ["O", 0.4069, 0.0174, 0.8703], ["O", 0.6352, 0.0722, 0.7554], ["O", 0.0858, 0.6342, 0.7433], ["N", 0.3145, 0.9025, 0.6989], ["N", 0.8143, 0.6357, 0.6518], ["Ti", 0.695, 0.1669, 0.6715], ["O", 0.8416, 0.2239, 0.9583], ["O", 0.0562, 0.1714, 0.703], ["Ti", 0.355, 0.2338, 0.7619], ["O", 0.1019, 0.4585, 0.6978], ["Ti", 0.5759, 0.5625, 0.7814], ["Ti", 0.4454, 0.2011, 0.883], ["Ti", 0.5076, 0.3435, 0.9382], ["O", 0.796, 0.4281, 0.7472], ["O", 0.3137, 0.3876, 0.703], ["O", 0.5498, 0.7194, 0.9141], ["O", 0.6469, 0.6822, 0.8599]]}, "structure_after_r2scan": {"lattice_angstrom": [[9.567, 5.524, 0.0], [-9.567, 5.524, 0.0], [0.0, 0.0, 45.973]], "sites_fractional": [["Ga", 0.0048, 0.5024, 0.6074], ["Ga", 0.1658, 0.8379, 0.6101], ["Ga", 0.9964, 0.9967, 0.6105], ["Ga", 0.1633, 0.3294, 0.6103], ["Ga", 0.3318, 0.6735, 0.6112], ["Ga", 0.3333, 0.1644, 0.6117], ["Ga", 0.4999, 0.5, 0.6102], ["Ga", 0.6641, 0.83, 0.6105], ["Ga", 0.5082, 0.0008, 0.6128], ["Ga", 0.6656, 0.3285, 0.6083], ["Ga", 0.8305, 0.6612, 0.6098], ["Ga", 0.8345, 0.1694, 0.6073], ["N", 0.1682, 0.6733, 0.5954], ["N", 0.3392, 0.0019, 0.5978], ["N", 0.1662, 0.1625, 0.5968], ["N", 0.3307, 0.5019, 0.598], ["N", 0.5003, 0.8327, 0.5965], ["N", 0.4978, 0.3312, 0.5967], ["N", 0.6656, 0.6642, 0.5959], ["N", 0.8306, 0.9977, 0.5963], ["N", 0.6663, 0.1641, 0.5947], ["N", 0.8335, 0.4973, 0.5953], ["N", 0.9952, 0.8311, 0.5959], ["N", 0.004, 0.3354, 0.5948], ["Ga", 0.1676, 0.6684, 0.5535], ["Ga", 0.3351, 0.0007, 0.5548], ["Ga", 0.1668, 0.1658, 0.5542], ["Ga", 0.3328, 0.5008, 0.5547], ["Ga", 0.5001, 0.8337, 0.5543], ["Ga", 0.4992, 0.3328, 0.5541], ["Ga", 0.6667, 0.6665, 0.5538], ["Ga", 0.8327, 0.9989, 0.5539], ["Ga", 0.6658, 0.1655, 0.5532], ["Ga", 0.8333, 0.5, 0.5533], ["Ga", 0.9992, 0.833, 0.5538], ["Ga", 0.001, 0.3337, 0.553], ["N", 0.0, 0.5, 0.5399], ["N", 0.1667, 0.8333, 0.5399], ["N", 0.0, 0.0, 0.5399], ["N", 0.1667, 0.3333, 0.5399], ["N", 0.3333, 0.6667, 0.5399], ["N", 0.3333, 0.1667, 0.5399], ["N", 0.5, 0.5, 0.5399], ["N", 0.6667, 0.8333, 0.5399], ["N", 0.5, 0.0, 0.5399], ["N", 0.6667, 0.3333, 0.5399], ["N", 0.8333, 0.6667, 0.5399], ["N", 0.8333, 0.1667, 0.5399], ["Ga", 0.0, 0.5, 0.4973], ["Ga", 0.1667, 0.8333, 0.4973], ["Ga", 0.0, 0.0, 0.4973], ["Ga", 0.1667, 0.3333, 0.4973], ["Ga", 0.3333, 0.6667, 0.4973], ["Ga", 0.3333, 0.1667, 0.4973], ["Ga", 0.5, 0.5, 0.4973], ["Ga", 0.6667, 0.8333, 0.4973], ["Ga", 0.5, 0.0, 0.4973], ["Ga", 0.6667, 0.3333, 0.4973], ["Ga", 0.8333, 0.6667, 0.4973], ["Ga", 0.8333, 0.1667, 0.4973], ["N", 0.1667, 0.6667, 0.4834], ["N", 0.3333, 1.0, 0.4834], ["N", 0.1667, 0.1667, 0.4834], ["N", 0.3333, 0.5, 0.4834], ["N", 0.5, 0.8333, 0.4834], ["N", 0.5, 0.3333, 0.4834], ["N", 0.6667, 0.6667, 0.4834], ["N", 0.8333, 1.0, 0.4834], ["N", 0.6667, 0.1667, 0.4834], ["N", 0.8333, 0.5, 0.4834], ["N", 0.0, 0.8333, 0.4834], ["N", 1.0, 0.3333, 0.4834], ["Ga", 0.1667, 0.6667, 0.4408], ["Ga", 0.3333, 1.0, 0.4408], ["Ga", 0.1667, 0.1667, 0.4408], ["Ga", 0.3333, 0.5, 0.4408], ["Ga", 0.5, 0.8333, 0.4408], ["Ga", 0.5, 0.3333, 0.4408], ["Ga", 0.6667, 0.6667, 0.4408], ["Ga", 0.8333, 1.0, 0.4408], ["Ga", 0.6667, 0.1667, 0.4408], ["Ga", 0.8333, 0.5, 0.4408], ["Ga", 0.0, 0.8333, 0.4408], ["Ga", 1.0, 0.3333, 0.4408], ["N", 0.0, 0.5, 0.4269], ["N", 0.1667, 0.8333, 0.4269], ["N", 0.0, 0.0, 0.4269], ["N", 0.1667, 0.3333, 0.4269], ["N", 0.3333, 0.6667, 0.4269], ["N", 0.3333, 0.1667, 0.4269], ["N", 0.5, 0.5, 0.4269], ["N", 0.6667, 0.8333, 0.4269], ["N", 0.5, 0.0, 0.4269], ["N", 0.6667, 0.3333, 0.4269], ["N", 0.8333, 0.6667, 0.4269], ["N", 0.8333, 0.1667, 0.4269], ["Ga", 0.0, 0.5, 0.3843], ["Ga", 0.1667, 0.8333, 0.3843], ["Ga", 0.0, 0.0, 0.3843], ["Ga", 0.1667, 0.3333, 0.3843], ["Ga", 0.3333, 0.6667, 0.3843], ["Ga", 0.3333, 0.1667, 0.3843], ["Ga", 0.5, 0.5, 0.3843], ["Ga", 0.6667, 0.8333, 0.3843], ["Ga", 0.5, 0.0, 0.3843], ["Ga", 0.6667, 0.3333, 0.3843], ["Ga", 0.8333, 0.6667, 0.3843], ["Ga", 0.8333, 0.1667, 0.3843], ["N", 0.1667, 0.6667, 0.3704], ["N", 0.3333, 1.0, 0.3704], ["N", 0.1667, 0.1667, 0.3704], ["N", 0.3333, 0.5, 0.3704], ["N", 0.5, 0.8333, 0.3704], ["N", 0.5, 0.3333, 0.3704], ["N", 0.6667, 0.6667, 0.3704], ["N", 0.8333, 1.0, 0.3704], ["N", 0.6667, 0.1667, 0.3704], ["N", 0.8333, 0.5, 0.3704], ["N", 0.0, 0.8333, 0.3704], ["N", 1.0, 0.3333, 0.3704], ["H", 0.3333, 1.0, 0.3482], ["H", 0.1667, 0.1667, 0.3482], ["H", 0.3333, 0.5, 0.3482], ["H", 0.5, 0.8333, 0.3482], ["H", 0.6667, 0.6667, 0.3482], ["H", 0.6667, 0.1667, 0.3482], ["H", 0.8333, 0.5, 0.3482], ["H", 0.0, 0.8333, 0.3482], ["H", 1.0, 0.3333, 0.3482], ["Ga", 0.004, 0.5011, 0.0003], ["Ga", 0.1638, 0.8332, 0.9997], ["Ga", 0.0039, 0.0017, 0.9998], ["Ga", 0.1659, 0.3313, 0.9994], ["Ga", 0.3344, 0.6711, 0.0015], ["Ga", 0.3335, 0.1704, 0.0012], ["Ga", 0.5014, 0.5002, 0.0018], ["Ga", 0.6653, 0.8316, 0.0019], ["Ga", 0.5028, 0.0002, 0.0014], ["Ga", 0.6642, 0.3324, 0.0011], ["Ga", 0.8344, 0.6698, 0.9998], ["Ga", 0.8358, 0.1736, 0.9979], ["N", 0.1669, 0.6695, 0.0148], ["N", 0.3334, 0.0007, 0.0127], ["N", 0.1664, 0.1675, 0.015], ["N", 0.3325, 0.5007, 0.013], ["N", 0.5011, 0.8345, 0.0158], ["N", 0.5002, 0.3337, 0.0156], ["N", 0.6684, 0.6666, 0.0151], ["N", 0.8352, 0.0038, 0.0118], ["N", 0.6694, 0.1685, 0.0144], ["N", 0.8347, 0.5012, 0.0125], ["N", 0.9997, 0.8347, 0.0144], ["N", 0.0016, 0.334, 0.014], ["Ga", 0.1665, 0.6672, 0.0567], ["Ga", 0.3331, 0.9998, 0.056], ["Ga", 0.1664, 0.1669, 0.0567], ["Ga", 0.3327, 0.4997, 0.0561], ["Ga", 0.5001, 0.8334, 0.0573], ["Ga", 0.5001, 0.3332, 0.0572], ["Ga", 0.6673, 0.6666, 0.057], ["Ga", 0.8342, 0.0015, 0.0555], ["Ga", 0.6677, 0.167, 0.0565], ["Ga", 0.8337, 0.5004, 0.0559], ["Ga", 1.0, 0.8336, 0.0565], ["Ga", 0.0001, 0.333, 0.0562], ["N", 0.0, 0.5, 0.0704], ["N", 0.1667, 0.8333, 0.0704], ["N", 0.0, 0.0, 0.0704], ["N", 0.1667, 0.3333, 0.0704], ["N", 0.3333, 0.6667, 0.0704], ["N", 0.3333, 0.1667, 0.0704], ["N", 0.5, 0.5, 0.0704], ["N", 0.6667, 0.8333, 0.0704], ["N", 0.5, 0.0, 0.0704], ["N", 0.6667, 0.3333, 0.0704], ["N", 0.8333, 0.6667, 0.0704], ["N", 0.8333, 0.1667, 0.0704], ["Ga", 0.0, 0.5, 0.113], ["Ga", 0.1667, 0.8333, 0.113], ["Ga", 0.0, 0.0, 0.113], ["Ga", 0.1667, 0.3333, 0.113], ["Ga", 0.3333, 0.6667, 0.113], ["Ga", 0.3333, 0.1667, 0.113], ["Ga", 0.5, 0.5, 0.113], ["Ga", 0.6667, 0.8333, 0.113], ["Ga", 0.5, 0.0, 0.113], ["Ga", 0.6667, 0.3333, 0.113], ["Ga", 0.8333, 0.6667, 0.113], ["Ga", 0.8333, 0.1667, 0.113], ["N", 0.1667, 0.6667, 0.1269], ["N", 0.3333, 1.0, 0.1269], ["N", 0.1667, 0.1667, 0.1269], ["N", 0.3333, 0.5, 0.1269], ["N", 0.5, 0.8333, 0.1269], ["N", 0.5, 0.3333, 0.1269], ["N", 0.6667, 0.6667, 0.1269], ["N", 0.8333, 1.0, 0.1269], ["N", 0.6667, 0.1667, 0.1269], ["N", 0.8333, 0.5, 0.1269], ["N", 0.0, 0.8333, 0.1269], ["N", 1.0, 0.3333, 0.1269], ["Ga", 0.1667, 0.6667, 0.1695], ["Ga", 0.3333, 1.0, 0.1695], ["Ga", 0.1667, 0.1667, 0.1695], ["Ga", 0.3333, 0.5, 0.1695], ["Ga", 0.5, 0.8333, 0.1695], ["Ga", 0.5, 0.3333, 0.1695], ["Ga", 0.6667, 0.6667, 0.1695], ["Ga", 0.8333, 1.0, 0.1695], ["Ga", 0.6667, 0.1667, 0.1695], ["Ga", 0.8333, 0.5, 0.1695], ["Ga", 0.0, 0.8333, 0.1695], ["Ga", 1.0, 0.3333, 0.1695], ["N", 0.0, 0.5, 0.1834], ["N", 0.1667, 0.8333, 0.1834], ["N", 0.0, 0.0, 0.1834], ["N", 0.1667, 0.3333, 0.1834], ["N", 0.3333, 0.6667, 0.1834], ["N", 0.3333, 0.1667, 0.1834], ["N", 0.5, 0.5, 0.1834], ["N", 0.6667, 0.8333, 0.1834], ["N", 0.5, 0.0, 0.1834], ["N", 0.6667, 0.3333, 0.1834], ["N", 0.8333, 0.6667, 0.1834], ["N", 0.8333, 0.1667, 0.1834], ["Ga", 0.0, 0.5, 0.226], ["Ga", 0.1667, 0.8333, 0.226], ["Ga", 0.0, 0.0, 0.226], ["Ga", 0.1667, 0.3333, 0.226], ["Ga", 0.3333, 0.6667, 0.226], ["Ga", 0.3333, 0.1667, 0.226], ["Ga", 0.5, 0.5, 0.226], ["Ga", 0.6667, 0.8333, 0.226], ["Ga", 0.5, 0.0, 0.226], ["Ga", 0.6667, 0.3333, 0.226], ["Ga", 0.8333, 0.6667, 0.226], ["Ga", 0.8333, 0.1667, 0.226], ["N", 0.1667, 0.6667, 0.2399], ["N", 0.3333, 1.0, 0.2399], ["N", 0.1667, 0.1667, 0.2399], ["N", 0.3333, 0.5, 0.2399], ["N", 0.5, 0.8333, 0.2399], ["N", 0.5, 0.3333, 0.2399], ["N", 0.6667, 0.6667, 0.2399], ["N", 0.8333, 1.0, 0.2399], ["N", 0.6667, 0.1667, 0.2399], ["N", 0.8333, 0.5, 0.2399], ["N", 0.0, 0.8333, 0.2399], ["N", 1.0, 0.3333, 0.2399], ["H", 0.3333, 1.0, 0.2621], ["H", 0.1667, 0.1667, 0.2621], ["H", 0.3333, 0.5, 0.2621], ["H", 0.5, 0.8333, 0.2621], ["H", 0.6667, 0.6667, 0.2621], ["H", 0.6667, 0.1667, 0.2621], ["H", 0.8333, 0.5, 0.2621], ["H", 0.0, 0.8333, 0.2621], ["H", 1.0, 0.3333, 0.2621], ["O", 0.4958, 0.4898, 0.6505], ["O", 0.5875, 0.1489, 0.7043], ["O", 0.3531, 0.2488, 0.9103], ["O", 0.557, 0.6108, 0.7039], ["O", 0.8094, 0.7833, 0.9126], ["O", 0.02, 0.3542, 0.7504], ["Ga", 0.8422, 0.4861, 0.6623], ["O", 0.6283, 0.791, 0.963], ["N", 0.0312, 0.6912, 0.9121], ["O", 0.0417, 0.0064, 0.9601], ["Ga", 0.6004, 0.12, 0.7904], ["O", 0.6505, 0.9914, 0.9162], ["Ti", 0.0124, 0.5427, 0.8864], ["O", 0.4955, 0.409, 0.7576], ["O", 0.8612, 0.1977, 0.6466], ["Ti", 0.011, 0.075, 0.8831], ["Ti", 0.4608, 0.6606, 0.7272], ["O", 0.6405, 0.789, 0.6501], ["Ga", 0.8132, 0.4515, 0.7852], ["Ti", 0.4561, 0.0587, 0.7322], ["Ti", 0.0185, 0.3559, 0.932], ["O", 0.7128, 0.2905, 0.8075], ["O", 0.3133, 0.8745, 0.7536], ["O", 0.1054, 0.9541, 0.6995], ["O", 0.0875, 0.9942, 0.9078], ["O", 0.6917, 0.3202, 0.6475], ["O", 0.9656, 0.9922, 0.6512], ["O", 0.3427, 0.3936, 0.8571], ["O", 0.5593, 0.8587, 0.7129], ["Ti", 0.1507, 0.8082, 0.7289], ["O", 0.5378, 0.9971, 0.9622], ["O", 0.3413, 0.712, 0.9622], ["O", 0.9944, 0.5037, 0.7963], ["O", 0.8304, 0.9748, 0.8734], ["O", 0.3529, 0.144, 0.7262], ["O", 0.7284, 0.1807, 0.8601], ["Ti", 0.6629, 0.6518, 0.9365], ["Ti", 0.0807, 0.6374, 0.8273], ["Ti", 0.5263, 0.4825, 0.85], ["O", 0.0191, 0.5246, 0.6472], ["O", 0.33, 0.2021, 0.9618], ["O", 0.4594, 0.1389, 0.7718], ["Ga", 0.7267, 0.0055, 0.7299], ["O", 0.3446, 0.803, 0.9139], ["Ti", 0.6028, 0.0572, 0.8828], ["O", 0.0561, 0.2147, 0.9106], ["O", 0.8279, 0.7939, 0.6934], ["O", 0.1549, 0.2978, 0.6504], ["Ti", 0.0437, 0.0279, 0.7342], ["Ti", 0.9655, 0.1422, 0.6695], ["O", 0.1012, 0.1416, 0.8495], ["Ti", 0.9412, 0.4431, 0.7276], ["Ti", 0.3108, 0.8522, 0.794], ["Ti", 0.3445, 0.8128, 0.8743], ["O", 0.5684, 0.7012, 0.7598], ["N", 0.5461, 0.0099, 0.6533], ["Ti", 0.2277, 0.2876, 0.8268], ["N", 0.5693, 0.19, 0.9089], ["Ga", 0.74, 0.3479, 0.8475], ["O", 0.6273, 0.2985, 0.9616], ["N", 0.9121, 0.5198, 0.8518], ["Ti", 0.1588, 0.6037, 0.6788], ["Ti", 0.6735, 0.8089, 0.8835], ["O", 0.0726, 0.8878, 0.7507], ["Ti", 0.1706, 0.6763, 0.9385], ["Ti", 0.1678, 0.1611, 0.9386], ["Ti", 0.4443, 0.8566, 0.6807], ["Ti", 0.5106, 0.8317, 0.94], ["Ti", 0.9742, 0.809, 0.6735], ["N", 0.1849, 0.6527, 0.8613], ["O", 0.9001, 0.3631, 0.9067], ["O", 0.1595, 0.3804, 0.8055], ["O", 0.1422, 0.2983, 0.9595], ["O", 0.8322, 0.6942, 0.9599], ["O", 0.3129, 0.7109, 0.6503], ["O", 0.4778, 0.9598, 0.8103], ["O", 0.3213, 0.6734, 0.7018], ["O", 0.6198, 0.4922, 0.9157], ["O", 0.8719, 0.9858, 0.7435], ["Ga", 0.2701, 0.0179, 0.676], ["O", 0.5238, 0.4913, 0.9624], ["O", 0.7993, 0.0996, 0.6944], ["O", 0.2546, 0.6668, 0.7988], ["O", 0.8343, 0.3843, 0.6936], ["O", 0.5088, 0.5156, 0.8122], ["O", 0.7665, 0.5872, 0.7866], ["O", 0.0521, 0.6933, 0.6911], ["O", 0.1728, 0.2014, 0.7516], ["O", 0.1594, 0.8219, 0.8164], ["O", 0.3358, 0.18, 0.6538], ["O", 0.1523, 0.5239, 0.9144], ["Ti", 0.1707, 0.3472, 0.7254], ["O", 0.3045, 0.2224, 0.8025], ["Ti", 0.1477, 0.4905, 0.7785], ["Ti", 0.9855, 0.8121, 0.9312], ["N", 0.5665, 0.3366, 0.8574], ["O", 0.1318, 0.8068, 0.9598], ["O", 0.5292, 0.8558, 0.8687], ["O", 0.0466, 0.5095, 0.9612], ["O", 0.2856, 0.5146, 0.749], ["Ti", 0.6668, 0.6704, 0.6715], ["Ga", 0.3333, 0.3435, 0.6664], ["Ga", 0.6652, 0.1635, 0.9415], ["O", 0.1461, 0.8862, 0.6476], ["O", 0.4072, 0.0088, 0.87], ["O", 0.631, 0.0603, 0.7547], ["O", 0.0725, 0.6229, 0.742], ["N", 0.3317, 0.9194, 0.6991], ["N", 0.821, 0.6409, 0.6515], ["Ti", 0.6946, 0.1733, 0.673], ["O", 0.8411, 0.2178, 0.9581], ["O", 0.0569, 0.1669, 0.7038], ["Ti", 0.3621, 0.2323, 0.7629], ["O", 0.0953, 0.4398, 0.6984], ["Ti", 0.6001, 0.5693, 0.7781], ["Ti", 0.4448, 0.1925, 0.8832], ["Ti", 0.5078, 0.3395, 0.9383], ["O", 0.7893, 0.3901, 0.7485], ["O", 0.317, 0.3832, 0.7034], ["O", 0.546, 0.7093, 0.9148], ["O", 0.6455, 0.6686, 0.8618]]}, "definitions": "The barrier for holes is the channel's valence edge less the insulator's, and that for electrons is the insulator's conduction edge less the channel's. By our own rule, the glass's valence edge passes over one filled level for every 20 anions, which in oxides usually puts it 0.2 to 0.7 eV under the highest, and with nitrogen can put it further. Its conduction edge passes over up to as many empty levels that are spread over fewer than ten atoms.", "run_times": ["r²SCAN and HSE06 on the channel's crystal (4 atoms): 11 s on 16 vCPUs (Intel Xeon).", "melt, quench and vibrations of the glass with PET-MAD, 6 runs (112 atoms): 2,235 to 2,760 s each on 4 vCPUs (AMD EPYC).", "r²SCAN relaxation of the glass in the DFT code, 6 runs (112 atoms): 263 to 817 s each on 16 vCPUs (Intel Xeon).", "levels of the glass in the DFT code, once with HSE06 and twice with dielectric-dependent PBE0, 6 runs (112 atoms): 540 to 1,491 s each on 16 vCPUs (Intel Xeon).", "melt and quench of the insulator on the channel with PET-MAD, 10 runs (289 atoms): 580 to 1,475 s each on 16 vCPUs (AMD EPYC, Intel Xeon).", "r²SCAN relaxation of the stack in the DFT code, 10 runs (379 atoms): 404 to 750 s each on 16 vCPUs (Intel Xeon)."]}